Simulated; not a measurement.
{"formula": "LiTlNpSe3", "space_group": "Cmcm", "property": "refractive index and optical absorption", "method": {"name": "r²SCAN+rVV10 by independent particles, moved to HSE06's gap, without excitons, local fields, phonons or spin–orbit coupling", "program": "dft", "known_error": "We have no test on magnets, and in our tests on 54 other crystals with direct gaps over 1.2 eV, it missed the refractive index measured below the gap by 3% on average."}, "notes": ["Spin–orbit coupling, which is left out, splits a partly filled f shell, and may change the gap and this spectrum markedly.", "The onsets share the error of HSE06's gap. We have no test on such magnets, and in our tests on four magnetic dioxides of actinides HSE06 missed the measured gap by 0.3 eV on average.", "Coordinates of k are in the reciprocal axes of the conventional cell.", "The remaining notes are on the crystal's structure and ground state.", "A partly filled 5f shell has several states in r²SCAN, and a calculation can end in one that is up to 0.1 eV per atom above the lowest, with another gap and another ranking of the magnetic orders.", "The ground state's moments on neptunium are the spins alone, without the orbital moments that spin–orbit coupling brings. The real moments on neptunium, and their order, may be quite different, or they may vanish.", "r²SCAN puts the filled 5f levels of neptunium too high and the empty ones too low, so the real gap may be much wider than r²SCAN's.", "r²SCAN+rVV10 can choose the wrong magnetic order, or give one to a crystal that really has none."], "caution": "Some of these results are doubtful; see the notes after them.", "values": {"refractive_index_at_long_wavelengths": 2.63, "electronic_permittivity": 6.91, "refractive_index_at_589_nm": 3.01, "refractive_index_at_589_nm_by_polarisation": {"along a": 3.19, "along b": 2.86, "along c": 2.96}, "birefringence_at_long_wavelengths": 0.187, "birefringence_at_589_nm": 0.33, "abbe_number": null, "onset_of_direct_absorption_at_1_per_μm_eV": 2.08, "onset_above_band_gap_eV": 0.59, "onset_of_direct_absorption_at_10_per_μm_eV": 2.65, "direct_absorption_at_589_nm_per_μm": 1.3, "efficiency_of_an_ideal_solar_cell_0.5_μm_thick_by_direct_absorption_percent": 14.2}, "structure": {"cell": {"a": 4.198, "b": 13.794, "c": 10.937}, "sites": [["Li", "4c", 0, 0.4539, 0.25], ["Tl", "4c", 0, 0.7366, 0.25], ["Np", "4a", 0, 0, 0], ["Se", "4c", 0, 0.0575, 0.25], ["Se", "8f", 0, 0.3682, 0.0481]], "relaxed_in": "r²SCAN+rVV10", "starting_structure": "a calculated one from the Open Quantum Materials Database"}, "ground_state": {"method": "r²SCAN+rVV10", "program": "dft", "energy_above_hull_meV_per_atom": 16, "magnetic_order": "ferromagnetic", "kind_of_order_is_decided_in_this_method": false}, "notes_on_the_results": {"notes": ["Every transition is moved up by 1.15 eV, which makes the least direct gap 1.90 eV, as in HSE06. The band gap in HSE06 is 1.50 eV, and without phonons nothing is absorbed between the two.", "The transition across r²SCAN+rVV10's least direct gap, at a point near k = (0.43, 1, 0), is forbidden or nearly so: its Kane energy 2|p|²/m is under 0.01 eV. The first transition at that point whose mean Kane energy is 1 eV or more lies 1.87 eV higher.", "The polarisations' onsets lie close together: their spread, from where one reaches 1 per μm to where all do, is 0.01 eV.", "Up to 9 eV, the mean ε₂, smoothed by 0.1 eV, has peaks of 3.4 at 3.3 eV and 12 at 5.9 eV.", "Light of 589 nm lies above the direct gap, so the index there is the real part of a complex one, which we haven't tested and which can change fast with the wavelength. The mean index rises by 0.1504 from 656 to 486 nm, for an Abbe number of 13.4, which doesn't count, since the crystal absorbs at or near those wavelengths.", "Sunlight (AM1.5G) offers 29.1 mA/cm² above the band gap of 1.50 eV, of which a film 500 nm thick on a mirror, with no reflection at its front, absorbs 13.1 by direct transitions. With only the radiative loss of a perfect absorber with that gap, a film's efficiency would be 14.2%. With so indirect a gap a real film also absorbs with a phonon's help, as silicon does, and could be far more efficient. That is as uncertain as the absorption near the edge.", "The shift exceeds the gap that it corrects, so the strength of the absorption near the edge is uncertain. Where that absorption is strong, the index is uncertain too, even at long wavelengths. In a magnet one shift for all transitions is crude, and those within an ion's own shell, which colour many such crystals, are missing. With Tl and Np, spin–orbit coupling could lower the edge by anything from almost nothing to about 1.2 eV, and no value from this spectrum is corrected for that. If p, d or f levels of Tl and Np form a band edge, spin–orbit coupling mixes them, which can brighten a weak or forbidden transition, though not one that parity forbids. r²SCAN+rVV10 misplaces the f levels of Np, so the transitions from or to them are unreliable.", "The remaining notes are on the crystal's structure and ground state.", "The magnetic order is undecided, since the states that were compared may fill their orbitals differently."]}, "run_times": {"this_property": ["HSE06 single point with band energies, with its SCF unconverged, 2 runs (12 atoms, 24 k-points, bands at 4 k-points, spin-polarised): 65 s to 2.6 min each on 16 vCPUs (Intel Xeon).", "PBEsol+U single point, 2 runs (12 atoms, 12 k-points, spin-polarised): 24 s to 3.1 min each on 4 vCPUs (Intel Xeon).", "PBEsol+U search for the lowest filling of the orbitals (12 atoms, 12 k-points, spin-polarised, light settings): 5.0 min on 4 vCPUs (Intel Xeon).", "HSE06 single point with band energies (12 atoms, 24 k-points, bands at 4 k-points, spin-polarised): 8.2 min on 16 vCPUs (AMD EPYC).", "r²SCAN+rVV10 single point with independent-particle optics, 2 runs (12 atoms, 144 k-points, spin-polarised): 6.2 min (1 k-point for the optics, 43 empty bands) and 11 min (82 empty bands, k·p interpolation between the k-points) on 16 vCPUs (Intel Xeon).", "Together these used 8.4 vCPU-hours."]}}